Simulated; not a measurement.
{"formula": "Hf3TiO8", "space_group": "I-42m", "property": "core-level shift in X-ray photoemission", "of": {"line": "O 1s", "reference": "IrO₂, in space group 136"}, "method": {"name": "r²SCAN without spin–orbit coupling, with a core electron taken out of one atom in a supercell of 96 atoms, and the valence electrons relaxed (ΔSCF). Our own script subtracts the reference crystal's result", "program": "VASP 6.6.1, with our DFT code and pydefect 0.10.1 for a charged supercell's images", "known_error": "In our tests on 16 lines of oxides with a gap, 11 shifts were 0.4 to 1.5 eV above the measured ones, by 1.1 on average, and the others, which were Ti's and those of the narrow-gap Bi₂O₂Se, were up to 0.8 below them."}, "notes": ["The hole leaves the supercell charged. The screening part includes a correction of +0.40 eV for its periodic images, with the electrons' permittivity of 4.6 to 5.2 that our DFT code gives in r²SCAN.", "Counted from the valence band's top, as the known error's measurements of such crystals are too, a shift tells as much of that top as of the atom's charge. Counted from the Fermi level, as most spectra are, the line would lie higher by up to that top's real distance from the conduction band. The top is r²SCAN's, whose error differs between kinds of state, so a small shift between two crystals with unlike tops may be the functional's.", "The sites of O are numbered as the structure lists them, and a value without a site is the mean over its atoms.", "A positive shift is a higher binding energy than the reference's. The initial-state part is from the level's depth in the ground state, and the screening part is positive where the hole is screened less well than in the reference. Satellites, vibrations and surfaces are left out.", "The level's depth is from the crystal's own cell, and the screening part from two runs of the supercell with the same settings, with the hole and without. There the hole's atom is a species of its own, and the others may have softer PAW files.", "The reference was calculated at its measured structure.", "The remaining notes are on the crystal's structure and ground state.", "In a wide-gap oxide of Ti, V, Nb, Ta, Mo or W, the gap in r²SCAN is typically 0 to 15% below the measured edge of absorption, by our tests."], "structure": {"cell": {"a": 5.012, "c": 10.408}, "sites": [["Hf", "2a", 0, 0, 0], ["Hf", "4d", 0, 0.5, 0.25], ["Ti", "2b", 0, 0, 0.5], ["O", "8i", 0.208, 0.208, 0.1572], ["O", "8i", 0.2238, 0.2238, 0.4084]], "relaxed_in": "r²SCAN", "starting_structure": "an ordered model of a disordered alloy, made by putting other elements into a structure from the Materials Project or the Crystallography Open Database and relaxing it with the learned potential PET-OMat"}, "values": {"binding_energy_from_the_valence_band_top_eV": 527.89, "binding_energy_shift_eV": -2.11, "initial_state_part_eV": -3.61, "screening_part_eV": 1.5, "binding_energy_from_the_valence_band_top_by_site_eV": {"O1": 527.88, "O2": 527.91}, "binding_energy_shift_by_site_eV": {"O1": -2.12, "O2": -2.09}, "initial_state_part_by_site_eV": {"O1": -3.74, "O2": -3.48}, "screening_part_by_site_eV": {"O1": 1.61, "O2": 1.4}, "counted_from": "the valence band's top", "reference_counted_from": "the Fermi level"}, "ground_state": {"method": "r²SCAN", "program": "our DFT code", "energy_above_hull_meV_per_atom": 35, "magnetic_order": "none"}, "run_times": {"this_property": ["Our DFT code, r²SCAN DFPT permittivity and Born charges with their ground state (12 atoms, 75 k-points, further k-points of its own for the field's response): 16 s on 4 vCPUs (AMD EPYC).", "pydefect, image-charge correction: 2 s on 4 vCPUs (AMD EPYC).", "Its runs, timed or not, include those on its reference."]}}